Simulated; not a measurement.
{"formula": "BaYAgSe3", "space_group": "Cmcm", "property": "spin–orbit splittings at the band edges", "method": {"name": "r²SCAN with spin–orbit coupling", "program": "dft", "known_error": "In our tests on 11 semiconductors with no atom heavier than tellurium, r²SCAN's split-off energies were typically 5% under the measured ones (in Carrier and Wei, arXiv:cond-mat/0403409), while its gaps are usually too narrow, and its spin splittings have had only one test against measurement (Sakano et al., arXiv:1205.3005)."}, "notes": ["The bands, and so the gap, were made self-consistent with spin–orbit coupling, with no atom moved.", "The crystal has an inversion, which with time reversal keeps every level twofold, so no band's spins are split.", "Coordinates of k are in the reciprocal axes of the conventional cell.", "The remaining notes are on the crystal's structure and ground state.", "r²SCAN+rVV10 puts Cu's and Ag's filled d levels too high, so such a compound's gap is typically 0.6 to 1.1 eV too narrow, and can close."], "structure": {"cell": {"a": 4.252, "b": 14.1, "c": 10.679}, "sites": [["Ag", "4c", 0, 0.4683, 0.25], ["Ba", "4c", 0, 0.7504, 0.25], ["Y", "4a", 0, 0, 0], ["Se", "4c", 0, 0.0787, 0.25], ["Se", "8f", 0, 0.3629, 0.0494]], "relaxed_in": "r²SCAN+rVV10", "starting_structure": "a measured one from the Crystallography Open Database"}, "values": {"r²SCAN_gap_without_the_coupling_eV": 1.64, "r²SCAN_gap_with_the_coupling_eV": 1.56, "valence_top_at": "Γ", "conduction_bottom_at": "zone-boundary point k = (0, 1, 0)", "valence_split_off_energy_eV": 0.31, "valence_spin_splitting_meV": 0, "valence_spin_splitting_coefficient_α_eV_Å": 0, "conduction_spin_splitting_meV": 0, "conduction_spin_splitting_coefficient_α_eV_Å": 0}, "ground_state": {"method": "r²SCAN+rVV10", "program": "dft", "energy_above_hull_meV_per_atom": 0, "magnetic_order": "none"}, "notes_on_the_results": {"notes": ["Without the coupling, the valence edge at Γ has three levels within 194 meV. With it, the second pair of levels there lies 109 meV lower than the first, and the third 395 meV lower. That fits one threefold level which the crystal field has split, with a split-off energy of 309 meV, though the levels' orbitals weren't examined.", "Without the coupling, the conduction edge isn't a threefold level that lies clear of the other bands, so it gets no split-off energy."]}, "run_times": {"this_property": ["r²SCAN single point, 2 runs (12 atoms): 9 s (48 k-points) and 21 s (144 k-points) on 4 vCPUs (AMD EPYC).", "r²SCAN single point with band energies (12 atoms, 48 k-points, bands at 52 k-points): 6 s on 16 vCPUs (AMD EPYC).", "r²SCAN single point with band energies (12 atoms, 48 k-points, bands at 8 k-points): 14 s on 4 vCPUs (AMD EPYC).", "r²SCAN+SOC single point with band energies (12 atoms, 48 k-points, with a search for the band edges): 3.5 min on 16 vCPUs (AMD EPYC).", "Together these used 60 vCPU-minutes."]}}